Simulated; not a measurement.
{"formula": "Pr9Sb5O5", "space_group": "P4/n", "property": "orbital make-up of the electronic states", "method": {"name": "r²SCAN+rVV10, with Löwdin's projections of the states", "program": "our DFT code", "known_error": "In our tests on 61 crystals, our DFT code and VASP agreed within 0.05 eV on a centre and 1 point on a share nine times in ten, but another choice of orbitals often changes a share by 10 to 60% of itself, and typically moves a centre by 0.1 eV, or by 0.3 for an early metal's d and 0.7 for a metal's p."}, "notes": ["Our DFT code projects the states on free atoms' orbitals, made orthogonal by Löwdin's method, and our own script averages over energy, so counts and shares are approximate.", "A shell's centre is the mean energy of the middle 80% of its filled states, over all its element's atoms, and its marks are the means around their 10% and 90% points. Its count includes its share of the bonds, so a formally empty shell has one too.", "What a shell has below the lowest energy that is counted, as in the 2s bands of N, O and F, is left out, so its count can be short.", "Energies are from the Fermi level, and states are counted down to −12 eV, or −17 for Sb 5s. A shell may have gaps between its marks, so its centre is a mean and needn't be a level. Weight in a distant band can pull a mark far out, and the centre too.", "Densities of states are of both spins, and are converged to about 5%, except beside narrow peaks and in dips. Those at the Fermi level are averaged over about 0.1 eV, so beside a steep edge they take in its tail.", "The rest of the states lies in shells that aren't named, such as most elements' outer s, or in no orbital, as between the atoms. Most metals' empty p shells aren't projected on, so their neighbours' counts and shares take in part of that weight.", "The d shell of Pr is wide enough to take in part of the neighbours' states, so its weight in the filled states and at the Fermi level can be too high.", "These states are calculated without spin–orbit coupling, which would split Sb 5p.", "The remaining notes are on the crystal's structure and ground state.", "Pr is calculated as trivalent, with its 4f electrons held in the core, so their moment and levels are left out. Its PAW file is pslibrary's, regenerated with an added f projector that was set by agreement with VASP.", "The ground state's values with spin–orbit coupling are our DFT code's without it, plus the changes that VASP finds in r²SCAN, since our DFT code can't add it with our PAW files that hold 4f electrons in the core."], "structure": {"origin_choice": 2, "cell": {"a": 10.285, "c": 9.262}, "sites": [["Pr", "2c", 0.25, 0.25, 0.1675], ["Pr", "8g", 0.0235, 0.1686, 0.5013], ["Pr", "8g", 0.0462, 0.6469, 0.1546], ["Sb", "2c", 0.25, 0.25, 0.814], ["Sb", "8g", 0.0531, 0.653, 0.7988], ["O", "2c", 0.25, 0.25, 0.4324], ["O", "8g", 0.025, 0.6289, 0.4094]], "relaxed_in": "r²SCAN+rVV10", "starting_structure": "a measured one from the Crystallography Open Database"}, "values": {"filled_shells": {"Pr 5d": {"electrons_per_atom": 1.8, "centre_eV": -3.65, "lower_mark_eV": -7.3, "upper_mark_eV": -1.0}, "Sb 5s": {"electrons_per_atom": 1.5, "centre_eV": -9.47, "lower_mark_eV": -9.8, "upper_mark_eV": -8.9}, "Sb 5p": {"electrons_per_atom": 3.9, "centre_eV": -2.55, "lower_mark_eV": -3.6, "upper_mark_eV": -1.8}, "O 2p": {"electrons_per_atom": 4.8, "centre_eV": -5.32, "lower_mark_eV": -6.1, "upper_mark_eV": -4.2}}, "states_at_the_fermi_level_per_eV_per_atom": 0.25, "mean_states_per_eV_per_atom_in_ranges_from_the_fermi_level": {"−1.5 to 0 eV": 0.099, "−0.3 to 0 eV": 0.23, "0 to 0.3 eV": 0.35, "0 to 1.5 eV": 0.48}, "shares_at_the_fermi_level_percent": {"Pr 5d": 84, "Sb 5p": 8, "O 2p": 3, "the rest": 5}, "states_at_the_fermi_level_per_eV_per_atom_of_its_element": {"Pr 5d": 0.45, "Sb 5s": 0.003, "Sb 5p": 0.075, "O 2p": 0.03}}, "ground_state": {"method": "r²SCAN+rVV10", "program": "our DFT code", "energy_above_hull_meV_per_atom": 0, "magnetic_order_without_4f_moments": "none"}, "notes_on_the_results": {"notes": ["Within 1.5 eV of the Fermi level the density of states, per eV and atom and averaged over about 0.1 eV, is highest (0.64) at +0.85 eV. Within 1.5 eV of the Fermi level it is lowest (0.004) at −0.95 eV."]}, "run_times": {"this_property": ["Our DFT code, r²SCAN+rVV10 single point with density of states (38 atoms, 4×4×4 k-mesh, 7×7×7 k-mesh for the density of states): 3.7 min on 16 vCPUs (AMD EPYC)."]}}